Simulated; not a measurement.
{"formula": "Hf4NbRu5", "space_group": "P4/mmm", "property": "Mössbauer parameters", "of": {"nucleus": "99Ru"}, "method": {"name": "r²SCAN", "program": "dft", "known_error": "In our tests its isomer shifts missed 11 measured ones by 0.06 mm/s on average, of a range of 1.9."}, "notes": ["The parameters are for atoms at rest. Velocities are for the γ ray of 89.4 keV. The coupling is eQVzz, for the excited level's tabulated quadrupole moment Q of +231 mb (Stone, IAEA, INDC(NDS)-0833, 2021). A site's number counts its element's sites in the structure's order.", "The isomer shift is against Ru metal, from the density at the nucleus by a straight line that is fitted to the measured shifts of 11 sites. Four of those are complex ions, which we calculated in salts of our own choice. We haven't compared this nucleus's calculated couplings with measured ones.", "Spin–orbit coupling is left out, which can move the gradients at and beside Hf. In our tests it moved some heavy elements' by next to nothing, and Bi's in Bi₂Se₃ by over half."], "values": {"sites": {"Ru1": {"isomer_shift_mm_per_s": -0.09, "quadrupole_coupling_mm_per_s": 0.1, "Vzz_1e21_V_per_m2": 1.27, "asymmetry": 0, "Vzz_axis": "along c"}, "Ru2": {"isomer_shift_mm_per_s": -0.05, "quadrupole_coupling_mm_per_s": -0.14, "Vzz_1e21_V_per_m2": -1.81, "asymmetry": 0, "Vzz_axis": "along c"}, "Ru3": {"isomer_shift_mm_per_s": -0.09, "quadrupole_coupling_mm_per_s": 0.12, "Vzz_1e21_V_per_m2": 1.5, "asymmetry": 0, "Vzz_axis": "along c"}}, "mean_isomer_shift_mm_per_s": -0.08}, "structure": {"cell": {"a": 3.215, "c": 16.065}, "sites": [["Hf", "2g", 0, 0, 0.1981], ["Hf", "2g", 0, 0, 0.3993], ["Nb", "1a", 0, 0, 0], ["Ru", "1d", 0.5, 0.5, 0.5], ["Ru", "2h", 0.5, 0.5, 0.0973], ["Ru", "2h", 0.5, 0.5, 0.2983]], "relaxed_in": "r²SCAN", "starting_structure": "a calculated one from the Alexandria database"}, "ground_state": {"method": "r²SCAN", "program": "dft", "energy_above_hull_meV_per_atom": 21, "magnetic_order": "none"}, "notes_on_the_results": {"notes": ["At Ru1, a coarser mesh of k-points changes the quadrupole coupling by 0.01 mm/s.", "By Löwdin's projections, Ru1's d orbitals hold 7.42 electrons, and dxy + dx²−y² − (dxz + dyz)/2 − dz² is 0.00, with z along the axis of Vzz; Ru2's d orbitals hold 7.36 electrons, and dxy + dx²−y² − (dxz + dyz)/2 − dz² is 0.00, with z along the axis of Vzz; Ru3's d orbitals hold 7.42 electrons, and dxy + dx²−y² − (dxz + dyz)/2 − dz² is +0.01, with z along the axis of Vzz. These counts move charge from anions to cations, so they compare only between sites with like neighbours, and to about 0.03 electron. A positive imbalance makes Vzz more positive, but uneven p orbitals, which aren't counted, often outweigh it."]}, "run_times": {"this_property": ["r²SCAN single point with electric field gradients, 2 runs (10 atoms): 10 s (1,176 k-points) and 31 s (2,400 k-points) on 16 vCPUs.", "r²SCAN single point (10 atoms, 512 k-points): 56 s on 4 vCPUs (Intel Xeon).", "Together these used 15 vCPU-minutes."]}}